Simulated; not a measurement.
{"formula": "SrSO4", "space_group": "Pnma", "property": "the electronic and static permittivities, Born charges and optical vibrations at Γ", "method": {"name": "the dielectric response, starting from the crystal as relaxed in r²SCAN+D4", "program": "our DFT code", "run_in": "r²SCAN+D4", "as_run": ["Our DFT code calculated the response to a field by perturbation theory in r²SCAN, and the vibrations at Γ from displacements in r²SCAN+D4, for the relaxed crystal."], "by_quantity": ["birefringence: r²SCAN, of the electrons alone, at long wavelengths; in size", "electronic permittivity: r²SCAN", "refractive index: r²SCAN, of the electrons alone, at long wavelengths"], "in_general": "Perturbation theory gives the electronic permittivity and, except in most magnets, the Born charges. Where it can't take the ground state's functional, another stands in. Harmonic vibrations give the ions' part. Against measurements, r²SCAN's electronic permittivity was typically 5% off (HSE06's 2%), at worst 31% high or 66% low, and the top frequency 3%. Across 120 crystals, r²SCAN's static permittivity was typically 4% off below 20, and 21% above. Our DFT code gives the electrons' response and force constants. A repeat uses VASP. Our own scripts take slopes where runs give only forces or Berry phases, impose symmetry and sum rules, find the modes, and apply Gonze and Lee's formulas."}, "notes": ["Our DFT code calculated the response to a field by perturbation theory in r²SCAN, and the vibrations at Γ from displacements in r²SCAN+D4, for the relaxed crystal."], "caution": "Some of these results are doubtful; see the notes after them.", "structure": {"cell": {"a": 8.331, "b": 5.327, "c": 6.858}, "sites": [["Sr", "4c", 0.1835, 0.25, 0.1574], ["S", "4c", 0.0634, 0.25, 0.6845], ["O", "4c", 0.1966, 0.25, 0.5425], ["O", "4c", 0.406, 0.25, 0.9102], ["O", "8d", 0.0784, 0.024, 0.8112]], "relaxed_in": "r²SCAN+D4", "starting_structure": "a measured one from the Crystallography Open Database"}, "values": {"electronic_permittivity": "2.7 (in r²SCAN)", "static_permittivity": null, "refractive_index": "1.642 (in r²SCAN)", "birefringence": "0.012 (in r²SCAN)", "lowest_optical_vibration_at_Γ_in_cm⁻¹": 17, "highest_vibration_at_Γ_without_the_longitudinal_shift_in_cm⁻¹": 1248, "highest_vibration_at_Γ_with_the_longitudinal_shift_in_cm⁻¹": 1266}, "notes_on_the_results": {"notes": ["Electronic permittivity ε∞, with the ions held: 2.72 along a, 2.69 along b and 2.68 along c, with a mean of 2.70. Well below the gap and above the vibrations, the mean gives a refractive index of 1.642, and the birefringence is 0.012.", "Born charges in e, as means over directions: Sr +2.63 (principal values +2.43, +2.54 and +2.91), S +3.49, O1 −1.49 (principal values −2.18, −1.18 and −1.12), O2 −1.49 (principal values −2.44, −1.04 and −0.99), O3 −1.56 (principal values −2.26, −1.26 and −1.18).", "The static permittivity is too unsure to count as a result. It rests on a polar vibration so soft, at 45 cm⁻¹, that a small error in the forces would change it by more than a fifth. As calculated, the static permittivity would be 7.84 along a, 32.7 along b and 8.70 along c, with a mean of 16.4. The polar vibrations' mean frequency, weighted by what each adds and taken over inverse squares, is only roughly 54 cm⁻¹.", "Optical vibrations at Γ, without the longitudinal shift, run from 17 to 1248 cm⁻¹, and number 69. The lowest one's kinetic energy is 62% Sr and 38% O, and the highest one's 56% O and 44% S. With the field that a long polar wave brings, the highest frequency in any direction is 1266 cm⁻¹."], "on_the_method": {"caveats": ["The static permittivity is too unsure to count as a result. It rests on a polar vibration so soft, at 45 cm⁻¹, that a small error in the forces would change it by more than a fifth."]}}, "run_times": {"this_calculation": ["Our DFT code, r²SCAN+D4 finite-difference Γ-point phonons with their ground state (24 atoms, 36 k-points): 3.2 min on 16 vCPUs (Intel Xeon).", "Our DFT code, r²SCAN DFPT permittivity and Born charges with their ground state (24 atoms, 36 k-points): 3.1 min on 16 vCPUs (Intel Xeon).", "Together these used 1.7 vCPU-hours."]}}